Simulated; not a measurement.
{"formula": "CrMnPt6", "space_group": "P4/mmm", "property": "magnetic moments under pressure", "method": {"name": "r²SCAN, from cells of slightly less and more volume with the shape and atoms relaxed, at 0 K", "program": "dft", "known_error": "In our tests of r²SCAN on three strongly magnetic metals, the net moment's fall with pressure was within 12% of the measured one in two of them, but three times too small in YFe₂, and in 29 crystals whose d ln m/d ln V was 1 or more, another meta-GGA found no magnetic order in half, and typically differed by a factor of two in the rest."}, "notes": ["The values leave out spin–orbit coupling.", "The remaining notes are on the crystal's structure and ground state.", "r²SCAN puts the magnetic metals Cr, Fe and Co too low in energy beside many of their compounds, so one that has been made can seem unstable, most of all where that element is among its competing phases.", "r²SCAN can give a metal moments that are too large, or that the real one lacks, and can choose the wrong order."], "caution": "Some of these results are doubtful; see the notes after them.", "structure": {"cell": {"a": 3.903, "c": 7.826}, "sites": [["Cr", "1a", 0, 0, 0], ["Mn", "1b", 0, 0, 0.5], ["Pt", "1c", 0.5, 0.5, 0], ["Pt", "1d", 0.5, 0.5, 0.5], ["Pt", "4i", 0, 0.5, 0.2483]], "relaxed_in": "r²SCAN", "starting_structure": "a calculated one from the Materials Project"}, "values": {"log_moment_slope_with_log_volume": 0.6, "hydrostatic_bulk_modulus_GPa": 231}, "ground_state": {"method": "r²SCAN", "program": "dft", "energy_above_hull_meV_per_atom": 4, "magnetic_order": "antiferromagnetic", "kind_of_order_is_decided_in_this_method": false}, "notes_on_the_results": {"notes": ["With 2% less and more volume (steps of 0.02 in ln V), and the shape and atoms relaxed, in the same magnetic order, the pressure changes by +4.86 and −4.37 GPa, which is a bulk modulus of 231 GPa. Each 1% of volume changes a by 0.33% and c by 0.34%.", "The integral of the spin density's size, which is 1.10 μB per atom, changes by −1.20% when squeezed and by +1.19% when stretched, so d ln m/d ln V is 0.60.", "Its elastic constants didn't settle whether the structure is mechanically stable, and these results are for it with its symmetry kept.", "The remaining notes are on the crystal's structure and ground state.", "The magnetic order is undecided, since the lowest states are too close to rank with confidence.", "In its magnetic order, a distortion shifts atoms by up to 0.02 Å, which is averaged out in the structure that is given."]}, "run_times": {"this_property": ["r²SCAN relaxation in a fixed cell, 7 runs (16 atoms, 392 k-points, spin-polarised): from 31 s (1 step) to 60 s (4 steps) on 16 vCPUs (AMD EPYC), summing to 5.1 min."]}}